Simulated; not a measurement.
{"material": "α-In₂Se₃ (fourfold side down) on α-In₂Se₃ (fourfold side up), antiparallel, at +4% biaxial strain", "series": ["α-In₂Se₃ (fourfold side down) on α-In₂Se₃ (fourfold side up), antiparallel: the biaxial strain changes"], "method": "Plane-wave PAW DFT in VASP, with static nuclei and a dipole correction, for a free-standing stack. It's relaxed in r²SCAN+rVV10 at 380 eV and 9×9 k-points, and again in each of rev-vdW-DF2, optB86b-vdW and LDA, on that method's own lattice. The lattice is the lone layer's, with the stated strain (positive is tensile). HSE06-D3(BJ) gives single points on the r²SCAN+rVV10 structures, at 350 eV and 6×6 k-points. Levels are generalised Kohn–Sham ones, on the mesh and the lines of symmetry, or for HSE06 on its mesh and at the main method's edges and valleys. Spin–orbit coupling is left out unless it's named, and starts with spin were tried in r²SCAN+rVV10. Each layer's type of structure is assumed, and it may never have been made in that form. The whole upper layer is shifted along the cell's long diagonal, and at each shift only its mean place in the plane is held. Each stacking keeps its symmetry, which in the hollows is threefold. Barriers and stresses are read from a Fourier series through those energies and slopes. Real bilayers switch by moving their walls, so the barrier gives no coercive field. The FFT grids are set by hand, so that compared runs share them, and VASP warns wherever one is under its accurate size.", "definitions": "In the eclipsed stacking the facing anions lie over each other, and the hollow ones are a third and two thirds of the cell's long diagonal from it. A stacking's letters are its planes' sites from the bottom, with capitals for the anions and a space between layers. Two layers are parallel if the sites run the same way from the first plane of each to its second. The binding energy is against the layers alone on the same lattice, per area of one interface, and a spacing is between the facing planes of atoms. The potential's step is the electrostatic potential in the vacuum above less that below, and so is positive where the dipole points up. An electron's vacuum level is that much higher below than above. The polarisation is the dipole per area, which is ε₀ times the step. The moved electrons are those that cross the middle of a gap as the layers are put together.", "known_errors": ["Against measurements, r²SCAN+rVV10's mean absolute error, as a share of their mean, is 16% for the steps of BN's and four dichalcogenides' parallel stacks of 2 to 6 layers (chiefly Wang et al., arXiv:2108.07659, and Cao et al., arXiv:2407.20303; 14 values, mostly too low; 18% in changes between like cases, with 13 of 16 the right way; mark met); 2.8% for a BN bilayer's steps up to 1.7 GPa (arXiv:2609.30491; 5 values, mostly too high; 13% in changes between like cases, with 10 of 10 the right way; mark met); 6% for the splittings at K between the layers of WSe₂ (2 values; 36% in changes between like cases, with 1 of 1 the right way; mark met); 7% for bilayers' shear modes (10 values, mostly too low; 29% in changes between like cases, with 4 of 4 the right way; mark met); 6% for their breathing modes (7 values, mostly too low; 48% in changes between like cases, with 5 of 5 the right way; mark met); 51% for a shear wall's width in WS₂ (Weston et al., arXiv:1911.12664, who don't define it; 1 value, too high; mark missed); 0.3% for hexagonal layers' lattice constants, against their bulk crystals' (11 values, mostly too high; 2.2% in changes between like cases, with 53 of 53 the right way; mark met); 1.6% for the distances between layers' middles, against their bulk crystals' (13 values, mostly too high; 3.4% in changes between like cases, with 67 of 67 the right way; mark met). The marks are our own, and were set beforehand.", "Barriers and binding energies weren't checked against measurements. In an early sample of these bilayers, the bridge's energy differs from the RPA's by 6% (40 cases, and 30% at worst) in r²SCAN+rVV10, and by 77% (40 cases, mostly above, and 124% at worst) in HSE06-D3(BJ). Neither the RPA nor HSE06-D3(BJ) has its own spacings, on which that energy depends steeply.", "The LDA has no long-range dispersion. Its binding energies in an early sample of bilayers differ from r²SCAN+rVV10's by 34% (144 cases, mostly below, and 50% at worst).", "In an early sample, Quantum ESPRESSO differs from VASP by 7% (47 cases, mostly below, and at worst −9.9 against +1.9 mV) in the step, and 11% (56 cases, mostly below, and 18% at worst) in the bridge's energy. Each such percentage is the sum of the differences' sizes over the sum of the values'. A later case can differ by more than the sample's worst.", "A Janus layer's own step differs between the codes through Quantum ESPRESSO's potentials, which were made for PBE. In one MoSSe layer its step is 11% under VASP's with PseudoDojo's and 5% over with SG15's, while harder potentials move VASP's by under 2%.", "Band edges and gaps weren't checked against measurements. These methods' gaps, HSE06's included, are usually under a free layer's quasiparticle gap.", "Sliding needn't be the easiest way out of a hollow, since a layer of this type can also change into its β form. "], "layers_from_the_bottom": [{"layer": "α-In₂Se₃ (fourfold side up)", "structure": "of α-In₂Se₃'s type", "r²SCAN+rVV10": {"own_lattice_constant_A": 4.028, "strain_percent": 4.0, "size_of_its_own_step_V": 1.277}}, {"layer": "α-In₂Se₃ (fourfold side down)", "structure": "of α-In₂Se₃'s type", "r²SCAN+rVV10": {"own_lattice_constant_A": 4.028, "strain_percent": 4.0, "size_of_its_own_step_V": 1.277}}], "symmetry": "The two hollow stackings are each other's mirror images, with the same energy and opposite dipoles. So only the first is listed, and the bridge and the eclipsed stacking have no vertical dipole.", "lattice_constant_A": {"r²SCAN+rVV10": 4.189, "rev-vdW-DF2": 4.219, "optB86b-vdW": 4.209, "LDA": 4.141}, "binding_energy_in_the_lower_hollow_meV_per_A2": {"r²SCAN+rVV10": 15.18, "LDA": 11.32}, "stackings": {"first hollow": {"sites": "AcBbA BcCaB", "spacing_A": {"r²SCAN+rVV10": 3.035, "rev-vdW-DF2": 2.941, "optB86b-vdW": 2.93, "LDA": 2.767}, "potential's_step_mV": {"r²SCAN+rVV10": 28.4, "rev-vdW-DF2": 19.2, "optB86b-vdW": 19.4, "LDA": 24.9, "HSE06-D3(BJ)": 32.9}, "upward_force_left_on_the_upper_layer_eV_per_A_per_cell": {"HSE06-D3(BJ)": -0.09}, "electrons_moved_up_1e12_per_cm2": {"r²SCAN+rVV10": [-0.1]}, "rise_of_the_mean_potential_at_the_atoms_between_the_layers_mV": {"r²SCAN+rVV10": 27.1, "rev-vdW-DF2": 18.0, "rev-vdW-DF2 with spin–orbit coupling": 18.1, "optB86b-vdW": 18.1, "LDA": 22.4, "HSE06": 31.6}, "shear_mode_of_rigid_layers_per_cm": {"r²SCAN+rVV10": 13.6, "optB86b-vdW": 13.7, "LDA": 15.4}, "breathing_mode_of_rigid_layers_per_cm": {"r²SCAN+rVV10": 21.6, "rev-vdW-DF2": 21.3, "optB86b-vdW": 21.7, "LDA": 24.1}, "gap_eV": {"r²SCAN+rVV10": 0.752, "LDA": 0.371, "HSE06": 1.077}, "valence_and_conduction_edges_against_the_vacuum_above_eV": {"r²SCAN+rVV10": [-6.852, -6.1], "LDA": [-6.658, -6.287], "HSE06": [-7.099, -6.021]}, "their_places": {"r²SCAN+rVV10": ["0.41 of the way from Γ to M, with 98% and 2% on the layers from the bottom", "Γ, with 45% and 55% on the layers from the bottom"], "rev-vdW-DF2 with spin–orbit coupling": ["0.41 of the way from Γ to M, with 98% and 2% on the layers from the bottom", "Γ, with 45% and 55% on the layers from the bottom"], "HSE06": ["0.41 of the way from Γ to M, with 99% and 1% on the layers from the bottom", "Γ, with 46% and 55% on the layers from the bottom"]}}, "bridge": {"sites": "midway between the hollows", "energy_over_the_first_hollow_meV_per_cell": {"r²SCAN+rVV10": 27.34, "LDA": 31.4, "HSE06-D3(BJ)": 39.54}, "spacing_A": {"r²SCAN+rVV10": 3.204, "LDA": 2.96}, "upward_force_left_on_the_upper_layer_eV_per_A_per_cell": {"HSE06-D3(BJ)": -0.087}}, "eclipsed": {"sites": "AcBbA AbBcA", "energy_over_the_first_hollow_meV_per_cell": {"r²SCAN+rVV10": 114.6, "LDA": 114.32, "HSE06-D3(BJ)": 175.47}, "spacing_A": {"r²SCAN+rVV10": 3.969, "rev-vdW-DF2": 3.838, "optB86b-vdW": 3.825, "LDA": 3.791}, "upward_force_left_on_the_upper_layer_eV_per_A_per_cell": {"HSE06-D3(BJ)": -0.075}}}, "sliding_between_the_hollows": {"change_in_the_step_from_the_first_to_the_second_mV": {"r²SCAN+rVV10": -56.7, "rev-vdW-DF2": -38.3, "optB86b-vdW": -38.8, "LDA": -49.8, "HSE06-D3(BJ)": -65.7}, "half_the_change_in_polarisation_pC_per_m": {"r²SCAN+rVV10": 0.251, "rev-vdW-DF2": 0.17, "optB86b-vdW": 0.172, "LDA": 0.22, "HSE06-D3(BJ)": 0.291}, "methods_agree_on_that_change's_sign": "yes", "barrier_from_the_lower_hollow_meV_per_cell": {"r²SCAN+rVV10": 27.34, "LDA": 31.4}, "barrier_from_the_lower_hollow_meV_per_A2": {"r²SCAN+rVV10": 1.799, "LDA": 2.114}, "largest_shear_stress_out_of_the_lower_hollow_MPa": {"r²SCAN+rVV10": 375.0, "LDA": 444.0}}, "lone_wall_between_opposite_domains": {"model": "These are worked out from each method's sliding curve and the layer's stiffness, by the continuum Frenkel–Kontorova model of two flat sheets that share the strain, and not from a cell with a wall in it. A shear wall runs along the slip, and a tensile one across it. The width is the slip over its steepest gradient.", "layer's_C11_and_C12_N_per_m": {"r²SCAN+rVV10": [56.5, 22.7], "rev-vdW-DF2": [49.0, 18.3], "optB86b-vdW": [49.6, 18.8], "LDA": [54.8, 19.8]}, "shear_wall's_energy_eV_per_nm": {"r²SCAN+rVV10": 0.674, "optB86b-vdW": 0.65, "LDA": 0.744}, "shear_wall's_width_nm": {"r²SCAN+rVV10": 2.93, "optB86b-vdW": 2.78, "LDA": 2.71}, "tensile_wall's_energy_eV_per_nm": {"r²SCAN+rVV10": 1.232, "optB86b-vdW": 1.165, "LDA": 1.317}, "tensile_wall's_width_nm": {"r²SCAN+rVV10": 5.35, "optB86b-vdW": 4.98, "LDA": 4.81}}, "r²SCAN+rVV10_along_the_long_diagonal": {"shift_from_the_eclipsed_stacking_A": [0.0, 1.209, 2.418, 3.023, 3.628], "energy_meV_per_cell": [114.6, 67.81, 0.0, 13.8, 27.34], "spacing_A": [3.969, 3.38, 3.035, 3.1, 3.204], "potential's_step_mV": [0.0, 1.4, 28.4, 21.0, 0.0]}, "r²SCAN+rVV10_structure_in_the_first_hollow": {"cell_A": [[3.6276, -2.0944, 0.0], [3.6276, 2.0944, 0.0], [0.0, 0.0, 31.0]], "fractional_positions": {"Se": "0.0000 0.0000 0.2399; 0.3333 0.3333 0.3328; 0.0000 0.0000 0.4510; 0.3333 0.3333 0.5490; 0.6667 0.6667 0.6672; 0.3333 0.3333 0.7601", "In": "0.6667 0.6667 0.2800; 0.3333 0.3333 0.4140; 0.6667 0.6667 0.5860; 0.0000 0.0000 0.7200"}}, "run_times": ["r²SCAN+rVV10 relaxation in VASP, 4 runs (5 atoms): 115 to 255 s each on 8 vCPUs (AMD EPYC, Intel Xeon).", "r²SCAN+rVV10 relaxation in VASP, 9 runs (5 to 10 atoms): 332 to 1,989 s each on 16 vCPUs (AMD EPYC, Intel Xeon).", "r²SCAN+rVV10 single point and bands in VASP (10 atoms): 347 s on 16 vCPUs (AMD EPYC).", "r²SCAN+rVV10 single points in VASP (10 atoms): 554 s on 16 vCPUs (Intel Xeon).", "rev-vdW-DF2 relaxation in VASP, 7 runs (5 to 10 atoms): 134 to 478 s each on 8 vCPUs (AMD EPYC).", "rev-vdW-DF2 relaxation in VASP, 3 runs (10 atoms): 286 to 539 s each on 16 vCPUs (AMD EPYC).", "rev-vdW-DF2 single point and bands in VASP (10 atoms): 179 s on 16 vCPUs (AMD EPYC).", "rev-vdW-DF2 single point and bands with spin–orbit coupling in VASP (10 atoms): 772 s on 32 vCPUs (AMD EPYC).", "rev-vdW-DF2 single points in VASP (10 atoms): 488 s on 8 vCPUs (AMD EPYC).", "optB86b-vdW relaxation in VASP, 7 runs (5 to 10 atoms): 117 to 392 s each on 8 vCPUs (AMD EPYC, Intel Xeon).", "optB86b-vdW relaxation in VASP, 3 runs (10 atoms): 329 to 736 s each on 16 vCPUs (AMD EPYC).", "optB86b-vdW single point and bands in VASP (10 atoms): 154 s on 16 vCPUs (AMD EPYC).", "optB86b-vdW single points in VASP (10 atoms): 574 s on 8 vCPUs (AMD EPYC).", "LDA relaxation in VASP, 7 runs (5 to 10 atoms): 37 to 231 s each on 8 vCPUs (AMD EPYC).", "LDA relaxation in VASP, 3 runs (10 atoms): 220 to 465 s each on 16 vCPUs (AMD EPYC, Intel Xeon).", "LDA single point and bands in VASP (10 atoms): 85 s on 16 vCPUs (Intel Xeon).", "LDA single points in VASP (10 atoms): 353 s on 8 vCPUs (AMD EPYC).", "HSE06-D3(BJ) single point in VASP, 3 runs (10 atoms): 867 to 1,715 s each on 32 vCPUs (AMD EPYC).", "r²SCAN+rVV10 single points with spin in VASP (10 atoms): 630 s on 16 vCPUs (AMD EPYC).", "r²SCAN+rVV10 single points of the layers, together and alone, in VASP (10 atoms): 505 s on 16 vCPUs (AMD EPYC)."]}